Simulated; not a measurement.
{"formula": "KNbB2O6", "space_group": "Pmn2_1", "property": "refractive index and optical absorption", "method": {"name": "r²SCAN by independent particles, moved to HSE06's gap, without excitons, local fields, phonons or spin–orbit coupling", "program": "dft", "known_error": "In our tests on 54 crystals with direct gaps over 1.2 eV, it missed the refractive index measured below the gap by 3% on average, while Abbe numbers were about a quarter too high, and absorption near the edge was often only half the measured."}, "notes": ["The onsets share the error of HSE06's gap. In our tests on 35 oxides of early transition metals to which it gave over 4 eV, HSE06's gap was always wider than the measured one, mostly an edge of absorption, by 1.0 eV on average.", "The remaining notes are on the crystal's structure and ground state.", "In a wide-gap oxide of Ti, V, Nb, Ta, Mo or W, the gap in r²SCAN is typically 0 to 15% below the measured edge of absorption, by our tests."], "caution": "The crystal's structure or ground state is in some doubt; see the notes after the results.", "values": {"refractive_index_at_long_wavelengths": 1.76, "electronic_permittivity": 3.09, "refractive_index_at_589_nm": 1.79, "refractive_index_at_589_nm_by_polarisation": {"along a": 1.77, "along b": 1.81, "along c": 1.78}, "birefringence_at_long_wavelengths": 0.034, "birefringence_at_589_nm": 0.038, "abbe_number": 33, "onset_of_direct_absorption_at_1_per_μm_eV": 5.53, "onset_above_band_gap_eV": 0.61, "onset_of_direct_absorption_at_10_per_μm_eV": 5.84, "direct_absorption_at_589_nm_per_μm": 0, "efficiency_of_an_ideal_solar_cell_0.5_μm_thick_by_direct_absorption_percent": 0.0}, "structure": {"cell": {"a": 7.423, "b": 3.975, "c": 9.182}, "sites": [["K", "2a", 0, 0.0192, 0], ["Nb", "2a", 0, 0.2876, 0.3931], ["B", "4b", 0.1659, 0.5168, 0.6822], ["O", "2a", 0, 0.5461, 0.7538], ["O", "2a", 0, 0.8369, 0.3935], ["O", "4b", 0.1828, 0.3559, 0.5531], ["O", "4b", 0.1913, 0.3342, 0.2474]], "relaxed_in": "r²SCAN", "starting_structure": "a calculated one from the Materials Project"}, "ground_state": {"method": "r²SCAN", "program": "dft", "energy_above_hull_meV_per_atom": 10, "magnetic_order": "none"}, "notes_on_the_results": {"notes": ["Every transition is moved up by 1.09 eV, which makes the least direct gap 5.15 eV, as in HSE06. The band gap in HSE06 is 4.92 eV, and without phonons nothing is absorbed between the two.", "The transition across r²SCAN's least direct gap, at Γ, is weak: its Kane energy 2|p|²/m is 0.02 eV, as a mean over polarisations (0.00 along a, 0.00 along b and 0.06 along c). The first transition at that point whose mean Kane energy is 1 eV or more lies 0.76 eV higher.", "Direct absorption that is under 1 per μm, but can still matter in a thick piece, begins at the least direct gap of 5.15 eV.", "The polarisations' onsets lie close together: their spread, from where one reaches 1 per μm to where all do, is 0.01 eV.", "Up to 12 eV, the mean ε₂, smoothed by 0.1 eV, has peaks of 6.0 at 6.6 eV and 3.0 at 9.2 eV.", "The remaining notes are on the crystal's structure and ground state.", "The crystal's relaxation moved far from the starting structure."]}, "run_times": {"this_property": ["HSE06 single point with band energies (20 atoms, 30 k-points, bands at 7 k-points): 29 s on 16 vCPUs (AMD EPYC).", "r²SCAN single point with independent-particle optics (20 atoms, 60 k-points, 30-point k-mesh for the optics, 133 bands, k·p interpolation between the k-points): 78 s on 4 vCPUs (Intel Xeon).", "r²SCAN single point with independent-particle optics (20 atoms, 60 k-points, 1 k-point for the optics, 45 empty bands): 44 s on 4 vCPUs (Intel Xeon).", "Together these used 16 vCPU-minutes."]}}